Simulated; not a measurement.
{"formula": "Th3Si2", "space_group": "P4/mbm", "property": "relaxed structure and ground state", "method": {"name": "PBE", "program": "VASP 6.6.1", "in_general": "The crystal is relaxed with density functional theory in VASP, a plane-wave PAW code, using PBE, a GGA functional, with spin. DFT starts from a learned potential's guess (PET-MAD or PET-OMat) where that lies near the starting structure, and from the starting structure too where the guess goes far. A few collinear magnetic orders are tried wherever a moment survives, and the relaxation keeps the starting symmetry unless such an order lowers it. All this is at 0 K, for perfectly ordered crystals, without zero-point energy, spin–orbit coupling, a Hubbard U or long-range dispersion forces. VASP gives the energies, forces and stresses, and our own optimiser moves the atoms and the cell, with the stress corrected for the finite cutoff."}, "notes": ["Thorium has no stable isotope, so this crystal is radioactive."], "structure": {"cell": {"a": 7.846, "c": 4.165}, "sites": [["Th", "2a", 0, 0, 0], ["Th", "4h", 0.1805, 0.6805, 0.5], ["Si", "4g", 0.3868, 0.8868, 0]], "relaxed_in": "PBE", "starting_structure": "a calculated one from the Materials Project", "before_relaxation": {"space_group": "P4/mbm", "cell": {"a": 7.867, "c": 4.156}, "sites": [["Th", "2a", 0, 0, 0], ["Th", "4h", 0.1811, 0.6811, 0.5], ["Si", "4g", 0.3875, 0.8875, 0]]}}, "values": {"volume_Å3_per_atom": 25.64, "density_g_per_cm3": 9.74, "formation_energy_eV_per_atom": -0.666, "band_gap_eV": 0.0, "magnetic_order": "none"}, "notes_on_the_results": {"notes": ["Relaxed Th₃Si₂: space group P4/mbm, 10 atoms in the primitive cell, 25.64 Å³ per atom, 9.74 g/cm³", "Neighbours: Th1 has 4 Si at 3.16 Å and 8 Th at 3.55 Å. Th2 has 6 Si (2 at 3.10 and 4 at 3.15 Å) and 11 Th (4 at 3.55 and 7 at 4.00 to 4.16 Å). Si has 1 Si at 2.51 Å and 8 Th (2 at 3.10, 4 at 3.15 and 2 at 3.16 Å).", "Formation energy: −0.666 eV per atom, from fcc Th (space group Fm-3m) and Si (space group Fd-3m).", "Magnetism: no moments. No lower state came from starting with parallel spins.", "Band gap (PBE): none, so it is a metal. The density of states at the Fermi level, averaged over about 0.1 eV, is 0.91 per eV per atom."]}, "run_times": {"this_calculation": ["The learned potential PET-MAD, first guess at the structure, which DFT may not use (10 atoms): 13 s on 4 vCPUs (AMD EPYC).", "VASP, PBE single point, 4 runs (10 atoms): from 54 s (90 k-points, light settings) to 2.5 min (90 k-points, spin-polarised, light settings) on 16 vCPUs (AMD EPYC), summing to 5.8 min.", "The learned potential PET-OMat, finite-difference Hessian to precondition DFT's relaxation (10 atoms): 9 s on 4 vCPUs (AMD EPYC).", "VASP, PBE relaxation (10 atoms, 80 k-points, 3 steps): 2.7 min on 16 vCPUs (AMD EPYC).", "VASP, PBE single point with band energies (10 atoms, 180 k-points, bands at 72 k-points): 1.9 min on 16 vCPUs (Intel Xeon).", "Together these used 2.8 vCPU-hours."]}}